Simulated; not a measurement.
{"formula": "Li2MgMnF6", "space_group": "R3", "property": "relaxed structure and formation energy", "method": {"name": "r²SCAN+U (U = 1.7 eV on Mn)", "program": "dft", "known_error": "On oxides and halides with a U in our tests, it missed measured formation enthalpies by 0.03 eV per atom and volumes by 1% on average. Its competing phases and elements may have used any of our builds. Put on one zero, their energies agreed within 0.13 meV per atom in nine of ten, but about one magnetic run in fifty ended in another state."}, "notes": ["A learned potential took the relaxation's first steps, and DFT finished it. No distortion of lower symmetry was looked for, except any that an order of spins or orbitals brings, so the crystal may be unstable against one.", "The hull is built from a list of measured and predicted phases of these elements, in the same method. Most of those were relaxed by a learned potential and then loosely by DFT, which in a few left the potential's cell as it was.", "The energies of the metals with a U, and of O₂, F₂ and Cl₂, each have a shift that is fitted to measured formation enthalpies.", "In our tests on fluorides of Cr and Co, the method favoured the metal's higher valence by about 0.2 eV per metal atom, which bears on the energy above the hull.", "A label such as Li1 counts that element's sites, in the structure's order.", "The formation energy is relative to bcc Li, hcp Mg, Mn's fitted energy and F₂'s fitted energy.", "Our list of phases has no other structure of this formula, so none was compared.", "In our tests on five chlorides and bromides, the gap in r²SCAN with a U was up to 1.5 eV too narrow. We have tested no fluoride, whose gap may be several eV too narrow.", "r²SCAN+U can choose the wrong magnetic order, or give one to a crystal that really has none."], "caution": "Some of these results are doubtful; see the notes after them.", "values": {"formation_energy_eV_per_atom": -3.294, "energy_above_hull_meV_per_atom": 19, "band_gap_eV": 4.76, "gap_is_direct": false, "least_direct_gap_eV": 4.79, "density_g_per_cm3": 3.29, "volume_Å3_per_atom": 10.46, "magnetic_order": "ferromagnetic", "kind_of_order_is_decided_in_this_method": false, "net_moment_μB_per_formula_unit": 5.0, "dimensions_of_bonding": 3, "is_polar": true, "nearest_neighbours_Å": {"Li–F": 1.91, "Mg–F": 1.97, "Mn–F": 2.08}, "neighbours": {"Li1": "6 F (3 at 1.91 and 3 at 2.18 Å) [LiF₆ octahedron, uneven bonds, angles 80 to 104°]", "Li2": "6 F (3 at 1.93 and 3 at 2.21 Å) [LiF₆ octahedron, uneven bonds, angles 74 to 105°]", "Mg": "6 F (3 at 1.97 and 3 at 2.01 Å) [MgF₆ octahedron, angles 82 to 99°]", "Mn": "6 F (3 at 2.08 and 3 at 2.17 Å) [MnF₆ octahedron, angles 81 to 101°]", "F1": "2 Li at 1.91 and 2.21 Å, 1 Mg at 2.01 Å and 1 Mn at 2.08 Å", "F2": "2 Li at 1.93 and 2.18 Å, 1 Mg at 1.97 Å and 1 Mn at 2.17 Å"}, "shortest_distances_of_other_pairs_Å": {"Li–Mg": 2.9, "Li–Mn": 2.9, "Mg–Mn": 3.7, "Li–Li": 3.7}, "lowest_mixture_of_other_formulas": [{"formula": "LiF", "space_group": "Fm-3m", "share_of_atoms": 0.4, "formation_energy_eV_per_atom": -3.182, "structure_is_from": "the Materials Project"}, {"formula": "MgF2", "space_group": "P4_2/mnm", "share_of_atoms": 0.3, "formation_energy_eV_per_atom": -3.849, "structure_is_from": "the Materials Project"}, {"formula": "MnF2", "space_group": "P4_2/mnm", "share_of_atoms": 0.3, "formation_energy_eV_per_atom": -2.953, "structure_is_from": "the Materials Project"}], "energy_above_that_mixture_meV_per_atom": 19}, "structure": {"cell": {"a": 5.105, "c": 13.91}, "sites": [["Li", "3a", 0, 0, 0], ["Li", "3a", 0, 0, 0.4947], ["Mg", "3a", 0, 0, 0.703], ["Mn", "3a", 0, 0, 0.2083], ["F", "9b", 0.0155, 0.307, 0.6093], ["F", "9b", 0.0187, 0.6717, 0.7716]], "relaxed_in": "r²SCAN+U (U = 1.7 eV on Mn)", "before_relaxation": {"source": "a calculated one from the Alexandria database", "space_group": "R3", "cell": {"a": 5.195, "c": 14.166}, "sites": [["Li", "3a", 0, 0, 0], ["Li", "3a", 0, 0, 0.4956], ["Mg", "3a", 0, 0, 0.7036], ["Mn", "3a", 0, 0, 0.2077], ["F", "9b", 0.0097, 0.3039, 0.6104], ["F", "9b", 0.0215, 0.6755, 0.7725]]}}, "notes_on_the_results": {"notes": ["The lowest orders that were compared lie within 1 meV per magnetic atom of each other, so in this method the crystal would order only below about 10 K, if at all, unless other pairs of spins couple more strongly.", "Through its 6 F, Li1 shares a face with 1 Mn, edges with 3 Mg, and corners with 6 Li (Li–F–Li 129 to 134°) and 3 Mn. Through its 6 F, Li2 shares a face with 1 Mg, edges with 3 Mn, and corners with 6 Li (Li–F–Li 129 to 134°) and 3 Mg. Through its 6 F, Mg shares a face with 1 Li, edges with 3 Li, and corners with 3 Li and 6 Mn. Through its 6 F, Mn shares a face with 1 Li, edges with 3 Li, and corners with 3 Li and 6 Mg.", "The magnetic order is undecided, since the lowest states are too close to rank with confidence.", "The gap depends on the order: in r²SCAN+U and on the same k-points, another state, with opposed spins and no net moment, has a gap that is 0.31 eV wider.", "Occupations of the d shells' natural orbitals, out of 1 for each spin, with U = 1.7 eV on Mn: Mn, majority 1.00 × 5 and minority 0.07 × 2, 0.03, 0.02 × 2.", "The band gap is indirect, from a point near k = (0, 0, 0.52) to Γ. At their nearest, the two edges' k-points lie 0.24 Å⁻¹ apart. Both edges of the gap belong to the majority spin. The least direct gap within one spin lies at Γ. Here k is in the reciprocal axes of the conventional cell."]}, "run_times": {"relaxation_and_ground_state": ["The learned potential PET-OMat, first guess at the structure, which DFT may not use (10 atoms): 7 s on 4 vCPUs (Intel Xeon).", "r²SCAN+U single point, 5 runs (spin-polarised): from 9 s (10 atoms, 4×4×4 k-mesh, light settings) to 26 s (20 atoms, 32 k-points, light settings) on 4 vCPUs (Intel Xeon), summing to 92 s.", "r²SCAN+U single point, 3 runs (spin-polarised): from 10 s (10 atoms, 432 k-points) to 14 s (10 atoms, 8×8×8 k-mesh) on 16 vCPUs, summing to 35 s.", "r²SCAN+U relaxation (10 atoms, 98 k-points, spin-polarised, 6 steps): 17 s on 16 vCPUs (Intel Xeon).", "r²SCAN+U single point with band energies, 2 runs (10 atoms, 8×8×8 k-mesh, spin-polarised): 16 s (bands at 33 k-points) and 19 s (bands at 91 k-points) on 16 vCPUs (Intel Xeon).", "Together these used 30 vCPU-minutes."]}}